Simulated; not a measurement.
{"formula": "Ni17S18", "space_group": "R-3m", "property": "magnetic ground state among collinear orders", "method": {"name": "r²SCAN", "program": "dft", "known_error": "On metals of V to Ni other than oxides and halides in our tests, it told rightly whether a magnet has a net moment or is an antiferromagnet in 82 of 96, made strong magnets' net moments 14% too large on average, and gave moments to 13 of 22 that have no magnetic order. Its competing phases and elements may have used any of our builds. Put on one zero, their energies agreed within 0.13 meV per atom in nine of ten, but about one magnetic run in fifty ended in another state."}, "notes": ["The moments are spins alone, and a site's is that within a sphere whose radius is about 0.4 of its atom's shortest bond.", "A label such as Ni1 counts that element's sites, in the structure's order.", "The polarisation is averaged over about 0.1 eV.", "Moments that are too large can reverse the polarisation's sign, as they do in iron.", "In our tests r²SCAN made most magnetic metals' net moments too large, a few by over half. A weak moment can be several times too large, and even a large one may not be real.", "Without a U, r²SCAN can turn an insulating sulfide or selenide with moments into a metal, as r²SCAN did GaV₄S₈ in our tests, though most such metals had no gap in HSE06 either."], "caution": "Some of these results are doubtful; see the notes after them.", "values": {"magnetic_order": "ferrimagnetic", "kind_of_order_is_decided_in_this_method": true, "net_moment_μB_per_formula_unit": 1.55, "magnetisation_T": 0.036, "site_moments_μB": {"Ni1": 1.15, "Ni2": -1.12, "Ni3": 1.19, "Ni4": 1.11, "Ni5": -1.13, "S3": 0.04}, "spin_polarisation_at_fermi_level_percent": 18, "list_of_orders": [{"order": "the ground state's order (spins opposed in all of the Ni4–Ni5 pairs at 2.68 Å, all of the Ni1–Ni2 pairs at 2.76 Å, all of the Ni2–Ni3 pairs at 2.79 Å, none of the Ni5–Ni5 pairs at 3.39 Å, all of the Ni4–Ni5 pairs at 4.33 Å, all at 4.38 Å and all of the Ni2–Ni4 pairs at 4.39 Å)", "energy_meV_per_magnetic_atom": 0}, {"order": "spins opposed in all of the Ni4–Ni5 pairs at 2.68 Å, none of the Ni1–Ni2 pairs at 2.76 Å, all of the Ni2–Ni3 pairs at 2.79 Å, none of the Ni5–Ni5 pairs at 3.39 Å, all of the Ni4–Ni5 pairs at 4.33 Å, all at 4.38 Å and all of the Ni2–Ni4 pairs at 4.39 Å", "energy_meV_per_magnetic_atom": 25}, {"order": "spins opposed in all of the Ni4–Ni5 pairs at 2.68 Å, all of the Ni1–Ni2 pairs at 2.76 Å, none of the Ni2–Ni3 pairs at 2.79 Å, none of the Ni5–Ni5 pairs at 3.39 Å, all of the Ni4–Ni5 pairs at 4.33 Å, all at 4.38 Å and all of the Ni2–Ni4 pairs at 4.39 Å", "energy_meV_per_magnetic_atom": 42}]}, "structure": {"cell": {"a": 10.344, "c": 16.072}, "sites": [["Ni", "3a", 0, 0, 0], ["Ni", "6c", 0, 0, 0.172], ["Ni", "6c", 0, 0, 0.3455], ["Ni", "18f", 0.3293, 0, 0], ["Ni", "18g", 0.3275, 0, 0.5], ["S", "18h", 0.1095, 0.8905, 0.914], ["S", "18h", 0.1116, 0.8884, 0.2524], ["S", "18h", 0.1133, 0.8867, 0.5857]], "relaxed_in": "r²SCAN", "starting_structure": "a calculated one from the Materials Project"}, "ground_state": {"method": "r²SCAN", "program": "dft", "energy_above_hull_meV_per_atom": 22}, "notes_on_the_results": {"notes": ["By their coarse meshes of k-points, the list's energies can be several meV off.", "Spins are opposed in all of the Ni4–Ni5 pairs at 2.68 Å and in all of the Ni1–Ni2 pairs at 2.76 Å.", "This is the lowest state found from 78 collinear starts. The list's distances and energies, per Ni, are from rougher runs with fewer k-points, on the structure relaxed from parallel spins. Some spins of a parallel start turned over by themselves, so there is no relaxed parallel state to compare with. The list leaves out further states, from +51 up.", "The ground state's Fermi level lies about 0.3 eV below a gap of about 0.4 eV, with 2 holes between them for every 35 atoms. It isn't a half-metal: the minority spin has a gap of 0.58 eV, but the Fermi level lies 0.15 eV below it."]}}